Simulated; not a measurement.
{"formula": "Be5Te3Se2", "space_group": "I-4m2", "property": "band gap under pressure", "method": {"name": "r²SCAN, from cells of slightly less and more volume with the shape and atoms relaxed, at 0 K", "program": "dft", "known_error": "In our tests of r²SCAN on nine mostly stiff crystals without moments, the gap's dE/d ln V was on average 1.0 eV from the measured one and its dE/dP 7 meV per GPa, though a soft crystal's error per GPa can be many times that."}, "notes": ["The slopes leave out spin–orbit coupling, which can change them.", "The remaining notes are on the crystal's structure and ground state.", "The gap in r²SCAN is typically 20 to 30% too narrow, by our tests.", "With spin–orbit coupling a gap in r²SCAN is usually too narrow, so it needn't be nearer the real one than the gap without."], "values": {"gap_slope_with_pressure_meV_per_GPa": -41.6, "gap_slope_with_log_volume_eV": 2.76, "least_direct_gap_slope_with_log_volume_eV": 2.73, "hydrostatic_bulk_modulus_GPa": 66.3}, "structure": {"cell": {"a": 3.871, "c": 27.197}, "sites": [["Be", "2a", 0, 0, 0], ["Be", "4e", 0, 0, 0.1968], ["Be", "4e", 0, 0, 0.4098], ["Te", "2c", 0, 0.5, 0.25], ["Te", "4f", 0, 0.5, 0.6437], ["Se", "4f", 0, 0.5, 0.0451]], "relaxed_in": "r²SCAN", "starting_structure": "a calculated one, made by putting other elements into a structure from the Materials Project or the Crystallography Open Database and relaxing it with the learned potential PET-OMat"}, "ground_state": {"method": "r²SCAN", "program": "dft", "energy_above_hull_meV_per_atom": 34, "band_gap_eV": 2.33, "band_gap_with_spin_orbit_eV": 2.06, "magnetic_order": "none"}, "notes_on_the_results": {"notes": ["With 2% less and more volume (steps of 0.02 in ln V), and the shape and atoms relaxed, the pressure changes by +1.38 and −1.27 GPa, which is a bulk modulus of 66.3 GPa. Each 1% of volume changes a by 0.33% and c by 0.33%.", "The r²SCAN gap changes by −56 meV when squeezed and by +54 meV when stretched, so dE/d ln V is 2.76 eV and dE/dP is −41.6 meV per GPa.", "The least direct gap changes by −56 meV when squeezed and by +54 meV when stretched, so its dE/d ln V is 2.73 eV and its dE/dP is −41.2 meV per GPa."]}, "run_times": {"this_property": ["r²SCAN relaxation in a fixed cell, 5 runs (10 atoms, 200 k-points): from 5 s (1 step) to 10 s (2 steps) on 16 vCPUs (AMD EPYC), summing to 40 s.", "r²SCAN single point with band energies, 3 runs (10 atoms, 49 k-points, bands at 29 k-points): 10 to 17 s each on 4 vCPUs, summing to 38 s.", "Together these used 13 vCPU-minutes."]}}